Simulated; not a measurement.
{"formula": "Ca5Al2Sb6", "space_group": "Pbam", "property": "band gap under pressure", "method": {"name": "r²SCAN+rVV10, from cells of slightly less and more volume with the shape and atoms relaxed, at 0 K", "program": "dft", "known_error": "In our tests of r²SCAN on nine mostly stiff crystals without moments, the gap's dE/d ln V was on average 1.0 eV from the measured one and its dE/dP 7 meV per GPa, though a soft crystal's error per GPa can be many times that."}, "notes": ["The slopes leave out spin–orbit coupling, which can change them."], "caution": "Some of these results are doubtful; see the notes after them.", "values": {"gap_slope_with_pressure_meV_per_GPa": -13.8, "gap_slope_with_log_volume_eV": 0.61, "least_direct_gap_slope_with_log_volume_eV": 0.61, "hydrostatic_bulk_modulus_GPa": 44.4}, "measured": ["Measured: bulk modulus 39.4 GPa (speed of sound).", "Measured: bulk modulus 39.4 GPa (polycrystal, 300 K, ultrasonic sound velocities)."], "structure": {"cell": {"a": 12.033, "b": 14.018, "c": 4.456}, "sites": [["Ca", "2a", 0, 0, 0], ["Ca", "4g", 0.0922, 0.2477, 0], ["Ca", "4g", 0.1742, 0.513, 0], ["Al", "4h", 0.169, 0.7117, 0.5], ["Sb", "4g", 0.1612, 0.8212, 0], ["Sb", "4h", 0.0241, 0.4002, 0.5], ["Sb", "4h", 0.1562, 0.0939, 0.5]], "relaxed_in": "r²SCAN+rVV10", "starting_structure": "a calculated one from the Materials Project"}, "ground_state": {"method": "r²SCAN+rVV10", "program": "dft", "energy_above_hull_meV_per_atom": 0, "band_gap_eV": 0.37, "band_gap_with_spin_orbit_eV": 0.31, "magnetic_order": "none"}, "notes_on_the_results": {"notes": ["With 1% less and more volume (steps of 0.01 in ln V), and the shape and atoms relaxed, the pressure changes by +0.45 and −0.44 GPa, which is a bulk modulus of 44.4 GPa. Each 1% of volume changes a by 0.37%, b by 0.36% and c by 0.27%.", "The r²SCAN+rVV10 gap changes by −7 meV when squeezed and by +6 meV when stretched, so dE/d ln V is 0.61 eV and dE/dP is −13.8 meV per GPa.", "The gap stays direct, so the least direct gap has nearly the same slope.", "A slope of under 1 eV in the volume is within the method's error, so even its sign is unsure.", "The remaining notes are on the crystal's structure and ground state.", "The ground state's band edges weren't searched for again with spin–orbit coupling, so its gap with that may be too wide.", "In r²SCAN+rVV10, a gap as narrow as this crystal's is often half the real one, or less."]}, "run_times": {"this_property": ["r²SCAN+rVV10 relaxation in a fixed cell, 6 runs (26 atoms, 81 k-points): from 22 s (1 step) to 74 s (5 steps) on 16 vCPUs (AMD EPYC), summing to 5.4 min.", "r²SCAN+rVV10 single point with band energies, 3 runs (26 atoms, bands at 16 k-points): from 18 s (40 k-points) to 23 s (32 k-points) on 16 vCPUs (AMD EPYC), summing to 61 s.", "Together these used 1.7 vCPU-hours."]}}